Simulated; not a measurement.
{"formula": "Rb3PrNd2Te6", "space_group": "C2/m", "property": "electric field gradients and quadrupole couplings", "method": {"name": "r²SCAN+rVV10", "program": "our DFT code", "known_error": "In our tests on 74 crystals, 83 quadrupole couplings of various elements lay typically 10% from the measured ones, and within 25% four times in five, though small ones can be far off."}, "notes": ["The gradients are for atoms at rest. Vzz is the tensor's principal value of largest size. A coupling is the size of eQVzz/h, for the isotope's tabulated quadrupole moment Q (Stone, IAEA, INDC(NDS)-0833, 2021). A site's number counts its element's sites in the structure's order.", "Spin–orbit coupling is left out, which can move the gradients at and beside Te. In our tests it moved some heavy elements' by next to nothing, and Bi's in Bi₂Se₃ by over half.", "Any hyperfine field from the 4f moments of Pr and Nd is left out.", "The remaining notes are on the crystal's structure and ground state.", "Pr and Nd are calculated as trivalent, with their 4f electrons held in the core, so those moments and levels are left out. Their PAW files are pslibrary's, regenerated with an added f projector that was set by agreement with VASP.", "The gap in r²SCAN+rVV10 is typically 20 to 30% too narrow, by our tests.", "With spin–orbit coupling a gap in r²SCAN+rVV10 is usually too narrow, so it needn't be nearer the real one than the gap without.", "The ground state's values with spin–orbit coupling are our DFT code's without it, plus the changes that VASP finds in r²SCAN, since our DFT code can't add it with our PAW files that hold 4f electrons in the core."], "caution": "The crystal's structure or ground state is in some doubt; see the notes after the results.", "structure": {"cell": {"a": 8, "b": 13.857, "c": 8.862, "beta": 107.51}, "sites": [["Rb", "2a", 0, 0, 0], ["Rb", "4g", 0, 0.3339, 0], ["Pr", "2d", 0, 0.5, 0.5], ["Nd", "4h", 0, 0.1667, 0.5], ["Te", "4i", 0.2344, 0, 0.7086], ["Te", "8j", 0.2372, 0.3324, 0.7088]], "relaxed_in": "r²SCAN+rVV10", "starting_structure": "a calculated one from the Alexandria database"}, "values": {"sites": {"Rb1": {"Vzz_1e21_V_per_m2": -2.78, "asymmetry": 0.01, "Vzz_axis": "at 45° to its shortest bond (to Te)", "isotope": "87Rb", "quadrupole_coupling_size_MHz": 8.99, "highest_NQR_line_MHz": 4.49}, "Rb2": {"Vzz_1e21_V_per_m2": -2.78, "asymmetry": 0.01, "Vzz_axis": "at 47° to its shortest bond (to Te)", "isotope": "87Rb", "quadrupole_coupling_size_MHz": 8.97, "highest_NQR_line_MHz": 4.48}, "Pr": {"Vzz_1e21_V_per_m2": null}, "Nd": {"Vzz_1e21_V_per_m2": null}, "Te1": {"Vzz_1e21_V_per_m2": -0.24, "asymmetry": 0.48}, "Te2": {"Vzz_1e21_V_per_m2": -0.22, "asymmetry": 0.41}}}, "ground_state": {"method": "r²SCAN+rVV10", "program": "our DFT code", "energy_above_hull_meV_per_atom": 0, "magnetic_order_without_4f_moments": "none"}, "notes_on_the_results": {"notes": ["In 10²¹ V/m², Vzz comes out as +0.8 (asymmetry 0.04) at Pr and +0.54 (asymmetry 0.03) at Nd. That isn't given as a value, since the 4f electrons are frozen as a round shell, which leaves out their own gradient.", "The remaining notes are on the crystal's structure and ground state.", "The ground state's band edges weren't searched for again with spin–orbit coupling, so its gap with that may be too wide."]}, "run_times": {"this_property": ["Our DFT code, r²SCAN+rVV10 single point with electric field gradients (12 atoms, 100 k-points): 14 s on 16 vCPUs (Intel Xeon)."]}}